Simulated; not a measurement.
{"formula": "FrAm2Cl8", "space_group": "C2/m", "property": "plasma frequency and Fermi velocity", "method": {"name": "r²SCAN+rVV10", "program": "The DFT code and BoltzTraP2 26.3.1", "known_error": "In our tests on 28 metals, its plasma frequencies missed the measured ones by 13% in the median and were mostly too high, most of all in the magnets Fe and FeSn, at 1.7 and 2.6 times the measured."}, "notes": ["BoltzTraP2 interpolated the bands from 600 irreducible k-points. The sums over the Fermi surface are at 300 K, without spin–orbit coupling. The plasma frequency is Drude's, unscreened. All electrons are taken to have one mean free path λ, which isn't calculated. Correlations that make electrons heavier are left out.", "In reality an actinide's 5f bands are much changed by spin–orbit coupling and by correlation, which are left out, so these figures are only a rough guide wherever those bands reach the Fermi level.", "These are the figures of the magnetic order that is given, and can change much with that order.", "The remaining notes are on the crystal's structure and ground state.", "Nearly all the compounds of Am and Fr from which the hull is built are copies of like elements' compounds, so a missing competing phase is likelier than usual.", "A partly filled 5f shell has several states in r²SCAN, and a calculation can end in one that is up to 0.1 eV per atom above the lowest, with another gap and another ranking of the magnetic orders. In our tests against measurement, r²SCAN bound trivalent americium too weakly, by about 0.8 eV for each Am atom, and tetravalent by 0.4. So it can make americium divalent where it really isn't.", "The ground state's moments on americium are the spins alone, without the orbital moments that spin–orbit coupling brings. In trivalent americium, the usual kind, the orbital moment cancels the spin, so americium may really have no moment.", "r²SCAN+rVV10 can give a metal moments that are too large, or that the real one lacks, and can choose the wrong order."], "caution": "The crystal's structure or ground state is in some doubt; see the notes after the results.", "values": {"plasma_frequency_eV": 0.5, "rms_fermi_velocity_1e5_m_per_s": 0.66, "resistivity_times_mean_free_path_1e-16_ohm_m2": 142, "lowest_plasma_frequency_eV": 0.42, "highest_plasma_frequency_eV": 0.54, "resistivity_times_mean_free_path_along_best_axis_1e-16_ohm_m2": 121, "resistivity_times_mean_free_path_along_worst_axis_1e-16_ohm_m2": 188, "spin_polarisation_of_current_percent": 100}, "structure": {"cell": {"a": 8.492, "b": 13.056, "c": 5.4, "beta": 98.71}, "sites": [["Fr", "2a", 0, 0, 0], ["Am", "4h", 0, 0.3234, 0.5], ["Cl", "4g", 0, 0.2689, 0], ["Cl", "4i", 0.4106, 0, 0.2259], ["Cl", "8j", 0.1909, 0.1401, 0.565]], "relaxed_in": "r²SCAN+rVV10", "starting_structure": "a guess, made by putting other elements into another crystal's structure, with its cell estimated from like compounds, by learned potentials and a fit to DFT's volumes"}, "ground_state": {"method": "r²SCAN+rVV10", "program": "dft", "energy_above_hull_meV_per_atom": 20, "magnetic_order": "ferromagnetic"}, "notes_on_the_results": {"notes": ["The plasma frequency is 0.54 eV at 2° from [101], 0.52 along b and 0.42 at 24° from [10−1], with a root mean square of 0.50.", "The resistivity times λ is 121 × 10⁻¹⁶ Ω m² along [101], 133 along b and 188 at 25° from [10−1], with a harmonic mean of 142.", "The mean plasma frequency is 0.50 eV for the majority spin and 0.00 eV for the minority spin, which add in squares. In these sums the two spins have 0.58 and 0.00 states per eV and atom. With one relaxation time, the current's spin polarisation is 100%, in favour of the majority spin.", "The remaining notes are on the crystal's structure and ground state.", "The ground state's Fermi level lies about 0.2 eV below a gap of about 0.3 eV, with 1 hole between them for every 11 atoms. r²SCAN puts the filled 5f levels of americium too high and the empty ones too low, which can close a gap, and then makes its magnetic order unreliable. Such salts are usually insulators, so the real crystal may well have a gap.", "Spin–orbit coupling takes the ground state's density of states at the Fermi level from 0.64 to 0.85 per eV per atom. So large a change may come from a sharp peak, and is then unreliable."]}, "run_times": {"this_property": ["r²SCAN+rVV10 single point with band energies, 6 runs (11 atoms, 324 k-points, spin-polarised): from 1.7 min (bands at 88 k-points) to 3.4 min (bands at 214 k-points) on 16 vCPUs, summing to 15 min.", "BoltzTraP2, band interpolation and Boltzmann transport, 3 runs (11 atoms, 8 bands): from 3 s (88 irreducible k-points) to 3 s (600 irreducible k-points) on 4 vCPUs (AMD EPYC), summing to 9 s.", "Together these used 4.1 vCPU-hours."]}}